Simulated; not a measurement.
{"formula": "Ge4SiS6", "space_group": "Cc", "property": "dielectric response", "method": {"name": "r²SCAN perturbation theory for the field, and r²SCAN+rVV10 finite displacements for the vibrations, at 0 K", "program": "dft", "known_error": "In our tests against measurements, in r²SCAN, electronic permittivities of main-group and closed-shell compounds were typically 4% too high (65 crystals), and static ones under 20 were 4% off (85, mostly measured at room temperature)."}, "notes": ["The indices and the reflectance, at normal incidence, hold well below the gap and above the vibrations, and the polarisability is by Clausius and Mossotti's relation. A single permittivity is a mean over directions, and the single index and the reflectance follow from the mean electronic permittivity. The principal indices are listed lowest first, and the birefringence is their spread.", "Tensors have x along a and y in the plane of a and b, and a Born tensor is that of the atom at its site's listed position, with a row for each direction of the field. An element's sites are numbered in the structure's order.", "The listed frequencies are harmonic, at Γ and transverse, with each degenerate set given once. Stability away from Γ wasn't calculated.", "The static permittivity is for a cell that keeps its shape, so it leaves out any part from a piezoelectric strain.", "The remaining notes are on the crystal's structure and ground state.", "The gap in r²SCAN+rVV10 is typically 20 to 30% too narrow, by our tests."], "values": {"static_permittivity": 13.3, "electronic_permittivity": 7.43, "ionic_permittivity": 5.83, "refractive_index": 2.73, "principal_refractive_indices": [2.623, 2.743, 2.811], "birefringence": 0.188, "reflectance_below_the_gap": 0.215, "electronic_polarisability_Å3_per_formula_unit": 42.4, "static_permittivity_tensor": [[10.8, 0, 0.2], [0, 15.0, 0], [0.2, 0, 14.0]], "electronic_permittivity_tensor": [[6.9, 0, 0.15], [0, 7.52, 0], [0.15, 0, 7.88]], "born_charges_e": [{"site": "Ge1", "mean": 2.44, "tensor": [[2.53, -0.38, 0.45], [-0.47, 3.14, -0.82], [0.81, -0.2, 1.66]]}, {"site": "Ge2", "mean": 2.17, "tensor": [[1.84, -0.43, 0.26], [-0.63, 2.23, -1.0], [0.52, -0.37, 2.45]]}, {"site": "Ge3", "mean": 2.49, "tensor": [[1.97, 0.07, 0.14], [-0.42, 2.69, 0.23], [-0.45, -0.31, 2.8]]}, {"site": "Ge4", "mean": 2.38, "tensor": [[1.55, -0.31, -0.76], [-0.19, 1.9, -0.26], [-0.53, -0.21, 3.68]]}, {"site": "Si", "mean": 2.68, "tensor": [[2.2, 0.47, 0.09], [0.35, 3.18, 0.48], [-0.43, -0.63, 2.66]]}, {"site": "S1", "mean": -2.16, "tensor": [[-1.47, -0.64, 0.46], [-0.89, -2.65, 1.47], [0.64, 0.86, -2.35]]}, {"site": "S2", "mean": -1.86, "tensor": [[-1.85, 0.35, 0.11], [0.47, -1.31, -0.55], [0.19, -0.26, -2.42]]}, {"site": "S3", "mean": -1.95, "tensor": [[-0.67, 0.34, 0.32], [0.54, -2.2, 0.16], [-0.05, -0.34, -2.98]]}, {"site": "S4", "mean": -2.12, "tensor": [[-1.84, 0.55, -1.03], [0.85, -2.55, 0.02], [-0.83, 0.32, -1.96]]}, {"site": "S5", "mean": -2.1, "tensor": [[-2.72, 0.67, -0.02], [0.83, -1.8, -0.56], [0.29, -0.76, -1.8]]}, {"site": "S6", "mean": -1.98, "tensor": [[-1.55, 0.47, -0.01], [0.89, -2.63, -1.59], [-0.15, -0.71, -1.75]]}], "infrared_active_frequencies_cm-1": [28, 32, 50, 56, 65, 66, 69, 70, 77, 80, 81, 82, 89, 92, 97, 107, 109, 114, 119, 119, 126, 128, 134, 140, 147, 152, 159, 159, 167, 168, 175, 196, 197, 210, 213, 222, 224, 229, 234, 236, 242, 249, 254, 260, 261, 273, 274, 286, 290, 298, 299, 321, 322, 356, 369, 387, 390, 479, 482, 506, 509, 544, 555], "permittivity_that_each_adds": [0.06, 0.09, 0.0, 0.11, 0.04, 0.01, 0.03, 0.0, 0.11, 0.08, 0.0, 0.27, 0.41, 0.0, 0.09, 0.24, 0.01, 0.08, 0.25, 0.0, 0.09, 0.03, 0.01, 0.03, 0.13, 0.1, 0.0, 0.15, 0.08, 0.6, 0.05, 0.39, 0.02, 0.02, 0.13, 0.01, 0.06, 0.0, 0.09, 0.29, 0.11, 0.08, 0.1, 0.12, 0.11, 0.08, 0.0, 0.02, 0.03, 0.03, 0.03, 0.25, 0.05, 0.18, 0.11, 0.0, 0.01, 0.02, 0.14, 0.08, 0.01, 0.08, 0.01], "other_optical_frequencies_cm-1": [], "highest_polar_longitudinal_frequency_cm-1": 557}, "structure": {"cell": {"a": 13.762, "b": 6.585, "c": 12.298, "beta": 110.94}, "sites": [["Ge", "4a", 0, 0.0534, 0], ["Ge", "4a", 0.0424, 0.3742, 0.2851], ["Ge", "4a", 0.2261, 0.2797, 0.7194], ["Ge", "4a", 0.3701, 0.0943, 0.0613], ["Si", "4a", 0.3175, 0.2331, 0.2897], ["S", "4a", 0.0644, 0.2469, 0.4642], ["S", "4a", 0.2306, 0.2474, 0.11], ["S", "4a", 0.2505, 0.0004, 0.8622], ["S", "4a", 0.3068, 0.4968, 0.3863], ["S", "4a", 0.3717, 0.2288, 0.6609], ["S", "4a", 0.4812, 0.2301, 0.3225]], "relaxed_in": "r²SCAN+rVV10", "starting_structure": "a calculated one from the Alexandria database"}, "ground_state": {"method": "r²SCAN+rVV10", "program": "dft", "energy_above_hull_meV_per_atom": 123, "magnetic_order": "none"}, "notes_on_the_results": {"notes": ["Light that passes straight through the layers has indices of 2.743 and 2.762, which differ by 0.019.", "For a field straight across the layers the static permittivity is 11.3. Of the 5.83 that the ions add to the mean permittivity, 0.60 comes from the vibration at 168 cm⁻¹ (kinetic energy 47% Ge, 40% S and 13% Si). The lowest vibration that adds 0.1 or more is at 56 cm⁻¹ (68% Ge and 27% S), and adds 0.11. The polar vibrations' mean frequency, weighted by what each adds and taken over inverse squares, is 119 cm⁻¹. That leaves out those under 32 cm⁻¹, which together add only 0.06.", "The lowest optical vibration's kinetic energy is 69% Ge and 28% S, and the highest one's 64% Si and 36% S."]}, "run_times": {"this_property": ["r²SCAN+rVV10 finite-difference Γ-point phonons with their ground state (22 atoms, 30 k-points): 17 s on one H100 GPU.", "r²SCAN DFPT permittivity and Born charges with their ground state (22 atoms, 30 k-points, further k-points of its own for the field's response): 28 s on 16 vCPUs (AMD EPYC).", "Together these used 7.5 vCPU-minutes and 17 s of an H100."]}}